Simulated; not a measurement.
{"formula": "Y2CoAgC", "space_group": "P4/mmm", "property": "magnetic ground state among collinear orders", "method": {"name": "r²SCAN", "program": "dft", "known_error": "On metals of V to Ni other than oxides and halides in our tests, it told rightly whether a magnet has a net moment or is an antiferromagnet in 82 of 96, made strong magnets' net moments 14% too large on average, and gave moments to 13 of 22 that have no magnetic order. Its competing phases and elements may have used any of our builds. Put on one zero, their energies agreed within 0.13 meV per atom in nine of ten, but about one magnetic run in fifty ended in another state."}, "notes": ["The moments are spins alone, and a site's is that within a sphere whose radius is about 0.4 of its atom's shortest bond.", "Plain r²SCAN's moments in the antiferromagnetic metals that we tested were about right where the measured ones are large, but 1 to 2 μB too high where those are about 2 μB or less. Plain r²SCAN also gives moments, small or large, to many metals that have no magnetic order."], "caution": "Some of these results are doubtful; see the notes after them.", "values": {"magnetic_order": "antiferromagnetic", "kind_of_order_is_decided_in_this_method": true, "net_moment_μB_per_formula_unit": 0.0, "site_moments_μB": {"Co": [1.04, -1.04]}, "list_of_orders": [{"order": "the ground state's order (spins opposed in all of the Co–Co pairs at 3.61 Å and none at 5.02 Å)", "energy_meV_per_magnetic_atom": -29}, {"order": "spins opposed in all of the Co–Co pairs at 3.61 Å and 1/4 at 5.02 Å", "energy_meV_per_magnetic_atom": -24}, {"order": "spins opposed in all of the Co–Co pairs at 3.61 Å and half at 5.02 Å", "energy_meV_per_magnetic_atom": -17.7}, {"order": "spins opposed in all of the Co–Co pairs at 3.61 Å and all at 5.02 Å (0.7 μB on Co)", "energy_meV_per_magnetic_atom": -8.2}, {"order": "no moments", "energy_meV_per_magnetic_atom": 0}]}, "structure": {"cell": {"a": 5.019, "c": 3.637}, "sites": [["Y", "2e", 0, 0.5, 0.5], ["Co", "1a", 0, 0, 0], ["Ag", "1c", 0.5, 0.5, 0], ["C", "1b", 0, 0, 0.5]], "relaxed_in": "r²SCAN", "starting_structure": "a calculated one from the Open Quantum Materials Database"}, "ground_state": {"method": "r²SCAN", "program": "dft", "energy_above_hull_meV_per_atom": 0}, "notes_on_the_results": {"notes": ["By their coarse meshes of k-points, the list's energies can be several meV off.", "Spins are opposed in all of the Co–Co pairs at 3.64 Å and in none at 5.02 Å. The spins form alternating (001) layers, 3.6 Å apart.", "This is the lowest state found from nine collinear starts. The list's distances and energies, per Co, are from rougher runs with fewer k-points, on the structure relaxed from parallel spins. With the two compared states relaxed and with the full k-points, this state lies 36 meV per Co below the state without moments."]}}